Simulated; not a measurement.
{"material": "amorphous SiO₂/largely crystalline HfO₂ with an oxide layer of 50% Be and 50% Ti", "family": "dipole layers between amorphous silica and largely crystalline hafnia", "design": {"dopant": "Ti", "codopant": "Be", "share": 50}, "added_cations_1e14_per_cm2": {"Be": 3.63, "Ti": 3.63}, "method": "Learned potentials made this structure. NEP89 quenched the two films, and PET-MAD relaxed them, and then, with every mass set to 25 u, melted the middle of the stack at 5000 K, held it at 3200 K for 4.5 ps, cooled it to 1400 K in 9 ps and then to 100 K, and relaxed it. r²SCAN at 500 eV (PAW, Γ point, dipole correction) then relaxed it for up to 12 steps, towards 0.12 eV/Å. Atoms tagged 0 stayed where the potentials put them, and those tagged 2 moved as one body. The undoped stacks' and crystalline oxides' values were calculated beforehand in the DFT code, with the same PAW files. A threshold shift is the vacuum step of a blank, which is the same stack with a layer of HfO₂, less this stack's.", "check_against_measurements": "This method missed its check: for six elements, differences between mean shifts were 0.32 V off, where 0.25 was allowed and predicting no change gives 0.44. That supports a large change's direction, and not its size. The other quantities are unchecked. No measured shift was compared for Be. Measured with Ti alone, in other stacks: about +0.25 V for 1 nm of its oxide (Maeng et al., Applied Physics Letters 96, 082905, 2010).", "limits": "There is no silicon channel, gate metal or fixed charge, and the layer was put at the interface by hand. The potentials have no explicit long-range electrostatics. PET-MAD's energies favour large dipoles more than r²SCAN's do, so it probably exaggerates differences between layers. The slab's free faces can set its gap. The melt's height is fixed by an assumed volume for each oxide, which the added thickness mostly repeats.", "note": "This is one small glass. Its step scatters from glass to glass by 0.6 to 1.2 V, depending on the layer, so only the mean of many is a prediction. A state's shares are as the DFT code divides it among the atoms, and another division would give other shares.", "zero_of_the_shifts": "The blank only adds HfO₂ to HfO₂, which should shift nothing, yet its vacuum step lies 0.26 ± 0.05 V from that of the stack with no layer, for an unknown cause. So the zero of these shifts is unsure by about that much, and those from the blank were mostly more negative than the measured ones.", "threshold_shift_of_all_cells_V": {"mean": 0.081, "standard_error": 0.068, "cells": 128, "mean_from_the_stack_with_no_layer": 0.345}, "r2SCAN": {"vacuum_step_hafnia_less_silica_eV": -1.993, "slab_gap_eV": 2.818, "highest_filled_state_shares": {"Si": 0.04, "O": 0.95, "Hf": 0.0, "Ti": 0.01, "Be": 0.0}, "lowest_empty_state_shares": {"Si": 0.01, "O": 0.18, "Hf": 0.01, "Ti": 0.8, "Be": 0.0}, "threshold_shift_V": 0.601, "largest_force_left_eV_per_angstrom": 0.085, "dopants": {"Be": {"effective_coordination_number": 3.41, "oxygen_bond_angstrom": 1.591, "share_of_its_oxygens_on_Si": 0.46, "share_of_its_oxygens_on_Hf": 0.62}, "Ti": {"effective_coordination_number": 4.34, "oxygen_bond_angstrom": 1.878, "share_of_its_oxygens_on_Si": 0.81, "share_of_its_oxygens_on_Hf": 0.12}}, "Si_O_Si_bridges": 39, "oxygens_on_one_Si": 19, "O_O_bonds": 0}, "structure_from_the_learned_potentials": {"cell_angstrom": [10.5, 10.5, 28.0], "elements": "Si O O O O O O O O O Si Si O Si O O O O O Si O O Si Si Si O O Si O O O O O Si Si Si Si O O O Si O Si O O Si O Si O O O O O O O Si Si O O Si O Si Si O O Si O O O O O Si Hf Hf O Hf Hf O O O Hf O Hf O O O O O O O O O O O Hf Hf O O O O O O O O O O O Hf O O O Hf O Hf Hf O Hf O O Hf O Hf Hf O O Hf O O Hf O O Hf Hf O Hf O O O Hf O Hf O O Hf O Ti O O O O O O Ti Be O Be O O Be Ti O Ti Be O", "tags": "01001000000011111010000110011010001111010101011010101011001001100001111011121212221222222221112211222112122112121211121212221112211121211112122111111111111111111111", "positions_angstrom": [[1.001, 0.464, 6.156], [0.511, 9.253, 10.069], [0.733, 9.462, 5.529], [10.414, 1.648, 5.814], [2.588, 8.254, 11.158], [9.079, 9.995, 8.493], [3.467, 5.588, 7.368], [7.79, 6.24, 5.168], [2.524, 7.428, 5.542], [0.857, 7.606, 7.48], [3.625, 1.691, 6.619], [9.263, 5.832, 5.75], [7.395, 1.7, 12.923], [3.903, 9.167, 11.322], [10.468, 1.267, 9.895], [6.742, 4.181, 12.04], [7.347, 6.736, 11.549], [1.061, 4.887, 7.717], [3.677, 10.179, 12.532], [0.24, 6.236, 8.11], [2.949, 3.075, 7.106], [9.174, 3.035, 7.847], [0.988, 7.881, 5.878], [7.686, 5.22, 11.19], [3.576, 2.873, 10.548], [4.939, 6.402, 5.219], [7.831, 2.153, 5.789], [0.723, 2.273, 10.878], [0.24, 6.271, 9.705], [4.55, 7.909, 7.3], [4.791, 1.951, 9.96], [6.599, 3.22, 7.847], [0.977, 0.293, 7.761], [2.572, 4.368, 7.98], [7.444, 0.619, 14.167], [0.052, 10.407, 9.045], [1.246, 5.066, 16.135], [7.36, 9.056, 10.36], [10.41, 6.859, 5.158], [1.429, 6.071, 17.439], [3.802, 6.824, 6.334], [8.059, 2.483, 10.245], [9.294, 2.764, 6.224], [7.753, 4.852, 9.595], [5.089, 1.95, 5.952], [6.404, 7.847, 10.867], [3.082, 4.011, 9.478], [7.906, 3.385, 8.824], [2.3, 1.909, 10.921], [3.947, 0.714, 7.853], [5.203, 8.272, 11.868], [9.305, 6.053, 7.374], [0.837, 9.6, 12.738], [6.349, 5.993, 7.329], [10.326, 2.098, 12.313], [2.822, 4.483, 13.651], [7.565, 9.588, 8.823], [6.233, 4.165, 5.393], [10.114, 8.092, 15.178], [6.339, 5.727, 5.723], [6.504, 0.295, 8.598], [4.956, 0.588, 9.091], [1.008, 8.585, 11.472], [2.498, 0.951, 5.708], [7.126, 8.416, 7.804], [6.422, 2.822, 6.26], [9.533, 4.225, 5.498], [9.108, 4.758, 11.893], [5.668, 7.141, 9.608], [4.08, 3.574, 11.886], [4.423, 9.82, 9.943], [5.906, 7.376, 8.035], [3.59, 0.064, 17.336], [1.656, 3.111, 18.666], [2.109, 1.291, 17.896], [8.813, 7.115, 22.414], [5.424, 8.246, 18.693], [1.81, 8.369, 20.829], [3.615, 9.334, 19.148], [1.813, 0.395, 21.024], [3.562, 9.781, 21.313], [5.312, 8.369, 20.831], [8.835, 2.95, 18.702], [0.065, 5.965, 22.837], [3.562, 3.158, 22.784], [8.812, 5.643, 21.028], [0.062, 8.405, 22.786], [5.311, 3.119, 20.828], [7.058, 3.157, 22.783], [7.062, 8.408, 22.789], [3.564, 0.718, 22.838], [4.904, 1.524, 17.722], [3.505, 3.922, 19.146], [4.066, 7.697, 14.832], [3.563, 4.53, 21.313], [0.062, 9.78, 21.316], [3.536, 0.155, 15.415], [6.454, 6.442, 15.789], [0.063, 3.157, 22.782], [7.061, 0.718, 22.842], [1.813, 3.12, 20.828], [7.052, 7.053, 18.646], [10.461, 4.465, 19.072], [3.563, 5.968, 22.84], [3.976, 7.087, 17.763], [8.812, 8.37, 20.831], [5.314, 0.394, 21.024], [7.16, 0.347, 17.482], [8.301, 3.812, 16.879], [5.311, 5.644, 21.024], [9.193, 6.524, 17.302], [7.062, 9.78, 21.318], [0.053, 1.877, 19.069], [1.814, 7.115, 22.411], [5.378, 3.198, 18.658], [9.089, 1.525, 17.164], [0.208, 0.33, 17.654], [8.811, 0.393, 21.028], [5.527, 9.529, 17.141], [5.313, 1.865, 22.411], [0.158, 7.192, 19.167], [8.812, 1.866, 22.413], [5.312, 7.115, 22.414], [7.061, 5.968, 22.838], [7.136, 1.829, 18.828], [4.454, 9.495, 14.207], [7.091, 9.567, 19.199], [0.063, 0.718, 22.838], [1.814, 1.867, 22.411], [9.543, 2.78, 14.74], [10.398, 9.679, 19.229], [2.036, 7.835, 18.594], [7.061, 4.531, 21.313], [1.726, 9.248, 17.31], [0.063, 4.531, 21.312], [0.596, 0.54, 15.333], [7.137, 4.359, 19.172], [4.472, 4.802, 13.879], [8.887, 8.197, 18.71], [1.815, 5.645, 21.021], [4.53, 6.098, 15.828], [3.558, 8.408, 22.783], [8.812, 3.119, 20.829], [7.284, 5.49, 17.299], [10.471, 5.479, 15.3], [10.406, 9.567, 14.328], [6.32, 10.01, 14.09], [1.251, 3.576, 16.751], [2.591, 5.241, 15.199], [8.86, 10.389, 13.95], [0.231, 7.259, 11.958], [1.914, 5.211, 12.516], [8.415, 2.788, 11.984], [9.834, 6.744, 15.822], [5.392, 4.552, 17.165], [0.003, 5.916, 18.296], [8.788, 9.568, 17.235], [0.539, 3.804, 10.514], [8.555, 2.504, 15.972], [0.512, 2.081, 14.212], [2.064, 3.049, 13.959], [0.42, 5.496, 11.394], [5.242, 4.191, 12.625], [7.279, 1.432, 15.574]]}, "structure_after_r2SCAN": {"cell_angstrom": [10.5, 10.5, 28.0], "elements": "Si O O O O O O O O O Si Si O Si O O O O O Si O O Si Si Si O O Si O O O O O Si Si Si Si O O O Si O Si O O Si O Si O O O O O O O Si Si O O Si O Si Si O O Si O O O O O Si Hf Hf O Hf Hf O O O Hf O Hf O O O O O O O O O O O Hf Hf O O O O O O O O O O O Hf O O O Hf O Hf Hf O Hf O O Hf O Hf Hf O O Hf O O Hf O O Hf Hf O Hf O O O Hf O Hf O O Hf O Ti O O O O O O Ti Be O Be O O Be Ti O Ti Be O", "tags": "01001000000011111010000110011010001111010101011010101011001001100001111011121212221222222221112211222112122112121211121212221112211121211112122111111111111111111111", "positions_angstrom": [[1.001, 0.464, 6.156], [0.543, 9.189, 9.961], [0.733, 9.462, 5.529], [10.414, 1.648, 5.814], [2.602, 8.194, 11.082], [9.079, 9.995, 8.493], [3.467, 5.588, 7.368], [7.79, 6.24, 5.168], [2.524, 7.428, 5.542], [0.857, 7.606, 7.48], [3.625, 1.691, 6.619], [9.263, 5.832, 5.75], [7.15, 1.596, 12.561], [3.911, 9.115, 11.213], [10.452, 1.226, 9.902], [6.734, 4.193, 12.009], [7.36, 6.726, 11.546], [1.061, 4.887, 7.717], [3.684, 10.227, 12.333], [0.24, 6.236, 8.11], [2.949, 3.075, 7.106], [9.174, 3.035, 7.847], [0.988, 7.881, 5.878], [7.701, 5.212, 11.154], [3.549, 2.84, 10.513], [4.939, 6.402, 5.219], [7.831, 2.153, 5.789], [0.7, 2.286, 10.828], [0.166, 6.311, 9.688], [4.55, 7.909, 7.3], [4.786, 1.918, 9.996], [6.599, 3.22, 7.847], [0.977, 0.293, 7.761], [2.572, 4.368, 7.98], [7.294, 0.584, 13.828], [0.052, 10.393, 9.027], [1.048, 5.174, 15.582], [7.354, 9.053, 10.359], [10.41, 6.859, 5.158], [1.24, 6.024, 16.984], [3.802, 6.824, 6.334], [8.135, 2.559, 10.26], [9.294, 2.764, 6.224], [7.731, 4.874, 9.556], [5.089, 1.95, 5.952], [6.414, 7.828, 10.86], [3.125, 4.016, 9.469], [7.906, 3.385, 8.824], [2.274, 1.9, 10.851], [3.947, 0.714, 7.853], [5.178, 8.233, 11.83], [9.305, 6.053, 7.374], [0.875, 9.685, 12.539], [6.349, 5.993, 7.329], [10.358, 2.131, 12.272], [2.906, 4.426, 13.237], [7.565, 9.588, 8.823], [6.233, 4.165, 5.393], [10.174, 8.331, 14.962], [6.339, 5.727, 5.723], [6.504, 0.295, 8.598], [4.963, 0.574, 9.081], [1.028, 8.551, 11.37], [2.498, 0.951, 5.708], [7.126, 8.416, 7.804], [6.422, 2.822, 6.26], [9.533, 4.225, 5.498], [9.114, 4.769, 11.852], [5.682, 7.118, 9.602], [3.996, 3.558, 11.919], [4.452, 9.746, 9.842], [5.906, 7.376, 8.035], [3.363, 0.311, 16.935], [1.416, 3.398, 18.155], [1.915, 1.591, 17.456], [8.595, 7.316, 21.931], [5.208, 8.419, 18.234], [1.591, 8.57, 20.347], [3.412, 9.548, 18.703], [1.594, 0.596, 20.542], [3.344, 9.983, 20.831], [5.094, 8.571, 20.349], [8.599, 3.162, 18.216], [-0.153, 6.166, 22.355], [3.344, 3.36, 22.302], [8.594, 5.844, 20.545], [-0.156, 8.606, 22.304], [5.092, 3.32, 20.346], [6.84, 3.358, 22.301], [6.843, 8.609, 22.306], [3.345, 0.92, 22.355], [4.75, 1.714, 17.268], [3.275, 4.106, 18.652], [3.665, 7.847, 14.595], [3.344, 4.731, 20.83], [-0.156, 9.981, 20.833], [3.33, 0.383, 15.034], [6.198, 6.696, 15.382], [-0.155, 3.358, 22.3], [6.843, 0.919, 22.36], [1.594, 3.321, 20.346], [6.862, 7.258, 18.172], [10.207, 4.672, 18.58], [3.345, 6.169, 22.358], [3.718, 7.236, 17.443], [8.593, 8.571, 20.349], [5.096, 0.595, 20.541], [6.901, 0.544, 17.057], [8.018, 3.988, 16.375], [5.093, 5.845, 20.542], [9.009, 6.678, 16.788], [6.844, 9.981, 20.835], [-0.147, 2.126, 18.612], [1.596, 7.316, 21.929], [5.176, 3.392, 18.206], [8.866, 1.741, 16.713], [-0.006, 0.58, 17.243], [8.593, 0.594, 20.546], [5.262, 9.692, 16.669], [5.095, 2.066, 21.929], [-0.023, 7.383, 18.616], [8.594, 2.067, 21.93], [5.094, 7.316, 21.931], [6.842, 6.17, 22.355], [6.926, 2.03, 18.402], [4.346, 9.578, 14.052], [6.846, 9.759, 18.734], [-0.155, 0.919, 22.356], [1.595, 2.068, 21.929], [9.077, 2.928, 14.152], [10.166, 9.875, 18.768], [1.856, 8.044, 18.149], [6.843, 4.732, 20.83], [1.54, 9.493, 16.914], [-0.155, 4.732, 20.83], [0.426, 0.84, 15.065], [6.934, 4.569, 18.697], [4.489, 4.922, 13.682], [8.689, 8.392, 18.218], [1.597, 5.846, 20.539], [4.294, 6.219, 15.438], [3.34, 8.61, 22.301], [8.593, 3.32, 20.347], [7.078, 5.707, 16.816], [10.341, 5.704, 14.714], [10.375, 9.78, 14.041], [6.27, 9.885, 13.919], [0.798, 3.606, 16.049], [2.482, 5.219, 14.815], [8.762, 10.443, 13.653], [0.226, 7.28, 11.934], [2.003, 5.284, 12.212], [8.427, 2.755, 12.074], [9.722, 6.939, 15.351], [5.18, 4.76, 16.75], [-0.203, 6.089, 17.778], [8.546, 9.775, 16.791], [0.533, 3.812, 10.429], [8.24, 2.662, 15.488], [0.375, 2.471, 14.2], [2.016, 3.083, 13.646], [0.383, 5.508, 11.323], [5.286, 4.208, 12.53], [7.035, 1.516, 15.162]]}, "run_times": ["melt and quench of 2 cells with the learned potential PET-MAD, 64 runs (164 atoms): 2,217 to 6,527 s each on 4 vCPUs (AMD EPYC, Intel Xeon).", "r²SCAN relaxation, 128 runs (164 atoms): 104 to 839 s each on 16 vCPUs (AMD EPYC, Intel Xeon).", "HSE06 single point, 4 runs (164 atoms): 380 to 562 s each on 16 vCPUs (AMD EPYC)."]}